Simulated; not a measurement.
{"material": "Au(111) on YF₃(001) (β-YF₃ structure)", "family": "metal films on oxides and halides", "design": {"metal": "Au(111)", "substrate": "YF3(001)"}, "interface": "Au(111) on YF₃(001) (β-YF₃ structure)", "metal_structure": "fcc", "model": "A clean film on a clean face, at 0 K. It is strained to a common cell with at least six of its atoms to a layer, and never to a smaller one or a multiple of that, even where the two lattices match, so it usually meets the face at many different sites. The work of adhesion is the work to part them, or twice the metal's surface energy if that is less. The contact angle follows from it by the Young–Dupré equation.", "method": "r²SCAN+rVV10 with PAW at 450 eV, in the DFT code. The learned potential PET-MAD searched for the face's reconstruction and the film's placing, and DFT relaxed the lowest that it found, with the ceramic's lower half held and the film's outer layers rigid. There is no dipole correction. Each material's crystal and surface energy, and an insulator's band edges, were calculated once beforehand, and aren't among this design's timed runs.", "check_against_measurements": {"summary": "The work of adhesion was compared with published wetting, mostly read at second hand (Harding 1970, Ogino 1973, Li 1992, Gladkikh 2015, and others). Nearly all is of liquid drops, whose works were divided by 0.78, the median ratio of the liquids' measured tensions to the calculated surface energies. On 46 pairs, changes were 0.73 J/m² off, against 0.84 for predicting none, but changes of substrate alone were no better than predicting none, and Fe, Co and Ni on silica came out about 1 J/m² too low. So the least change is supported only for a change of metal. A single contact angle, fitted to all pairs, does better, at 0.60. Pairs that reacted in the laboratory were left out, though some are allowed here, such as Ti on MgO. The angle was not scored, and the height and the barrier are unchecked. Three pairs that were found later, on Y₂O₃ and BaTiO₃, were missed by 0.4 to 0.6 J/m², and leave those figures nearly as they are. Only 16 of the listed crystals were compared, so the rest are unchecked, as are films of Sb, Bi and compounds.", "properties": {"work of adhesion": {"bar": "missed, with an error in a change of 0.73 J/m² where at most 0.45 was allowed, and 73% of signs right where 80% were needed", "least_change_taken_as_resolved": "0.8 J/m²"}}, "failed": {"a work of adhesion's change between two substrates": "an error in a change of 0.68 J/m², against a bar of 0.45 and 0.60 for predicting no change"}}, "warnings": ["To fit the cell, the film is strained by over 7% in one direction, far more than a thick film would hold. The work to part is that strained film's, while the metal's surface energy, which sets the contact angle and caps the work of adhesion, is the unstrained one."], "work_of_adhesion_J_per_m2": 0.52, "work_to_part_J_per_m2": 0.52, "work_to_part_before_sides_relax_J_per_m2": 0.58, "work_to_part_by_PET_MAD_J_per_m2": 0.23, "given_back_as_sides_relax_J_per_m2": {"film": 0.01, "ceramic": 0.06}, "contact_angle_degrees": 125, "metal_surface_energy_J_per_m2": 1.22, "ceramic_surface_energy_mean_of_both_faces_J_per_m2": 1.05, "first_layer_above_highest_ceramic_atom_angstrom": 2.46, "first_layer_to_nearest_ceramic_atom": {"Au–F": {"least_angstrom": 2.58, "mean_angstrom": 3.09, "film_atoms": 12, "film_atoms_near_the_least": 5, "near_means_within_angstrom": 0.35}, "Au–Y": {"least_angstrom": 3.11, "mean_angstrom": 3.78, "film_atoms": 12, "film_atoms_near_the_least": 3, "near_means_within_angstrom": 0.35}}, "in_the_top_angstrom_of_a_cell_of_the_bare_face": "3 F and 1 Y", "area_angstrom2": 87.0, "film_principal_strains": [0.0818, -0.079], "angle_as_laid_between_film_shortest_in_plane_bond_and_face_shortest_repeat_degrees": 12.1, "k_mesh": [3, 3, 1], "electron_barrier_with_HSE06_edges_eV": 5.3, "ceramic_HSE06_gap_on_its_mesh_eV": 10.32, "barrier_range_over_the_middle_atoms_eV": 1.21, "barrier_definition": "The bulk's HSE06 conduction edge, lined up on the electrostatic potential at the slab's middle atoms, less the slab's r²SCAN+rVV10 Fermi level. The range is the span of those atoms' line-ups. That span is between single sites of a thin, relaxed slab, and isn't the mean's error. In 173 test designs the innermost atoms alone moved the mean by at most about 0.25 eV.", "bulk_HSE06_and_r2SCAN_edges_seconds_on_16_CPUs": 31, "crystals": ["YF₃ is indexed in Pnma, with a = 6.364 Å, b = 6.838 Å, c = 4.347 Å, as DFT relaxed it. It started from the Crystallography Open Database's entry 4124705, which PET-MAD relaxed first."], "structure_relaxed_by_PET_MAD": {"cell_angstrom": [[6.364, 6.838, 0.0], [-6.364, 6.838, 0.0], [0.0, 0.0, 28.865]], "elements": ["F", "F", "F", "F", "F", "F", "Y", "Y", "Y", "Y", "F", "F", "F", "F", "F", "F", "F", "F", "F", "F", "F", "F", "Y", "Y", "Y", "Y", "F", "F", "F", "F", "F", "F", "F", "F", "F", "F", "F", "F", "Y", "Y", "Y", "Y", "F", "F", "F", "F", "F", "F", "F", "F", "F", "F", "F", "F", "Y", "Y", "Y", "Y", "F", "F", "F", "F", "F", "F", "Au", "Au", "Au", "Au", "Au", "Au", "Au", "Au", "Au", "Au", "Au", "Au", "Au", "Au", "Au", "Au", "Au", "Au", "Au", "Au", "Au", "Au", "Au", "Au", "Au", "Au", "Au", "Au", "Au", "Au", "Au", "Au", "Au", "Au", "Au", "Au", "Au", "Au", "Au", "Au", "Au", "Au", "Au", "Au", "Au", "Au", "Au", "Au"], "positions_angstrom": [[2.521, 3.184, 5.501], [2.521, 10.023, 5.501], [-3.842, 7.071, 5.5], [2.522, 7.071, 5.5], [0.271, 5.128, 6.167], [0.271, 11.967, 6.167], [-2.383, 8.547, 6.3], [3.981, 8.547, 6.3], [2.376, 5.128, 6.665], [-3.988, 5.128, 6.665], [-0.283, 8.548, 6.825], [-0.283, 1.709, 6.825], [-2.026, 10.697, 6.897], [-2.026, 3.858, 6.897], [4.338, 6.398, 6.897], [-2.026, 6.398, 6.897], [1.156, 3.779, 8.04], [1.156, 10.618, 8.04], [1.156, 6.478, 8.039], [-5.208, 6.478, 8.039], [-3.347, 8.548, 8.199], [3.018, 8.548, 8.199], [-0.738, 11.967, 8.245], [-0.738, 5.129, 8.245], [0.832, 1.71, 8.853], [0.832, 8.548, 8.853], [3.321, 5.129, 8.955], [-3.043, 5.129, 8.955], [-1.056, 9.826, 9.094], [-1.056, 2.987, 9.094], [-1.056, 7.271, 9.094], [5.308, 7.271, 9.094], [2.146, 2.988, 10.275], [2.147, 9.831, 10.271], [-4.213, 7.264, 10.272], [2.148, 7.265, 10.269], [0.247, 5.127, 10.42], [0.247, 11.965, 10.418], [-2.355, 8.545, 10.546], [4.004, 8.548, 10.539], [2.459, 5.127, 11.116], [-3.901, 5.128, 11.116], [-0.134, 8.552, 11.17], [-0.14, 1.704, 11.154], [-2.019, 10.651, 11.273], [-2.019, 3.817, 11.278], [4.344, 6.441, 11.279], [-2.013, 6.442, 11.281], [1.195, 3.86, 12.546], [1.203, 10.7, 12.544], [1.202, 6.394, 12.542], [-5.166, 6.391, 12.54], [-3.423, 8.546, 12.547], [2.949, 8.546, 12.538], [-0.767, 11.958, 12.624], [-0.765, 5.127, 12.639], [0.842, 1.704, 13.095], [0.863, 8.547, 13.117], [3.511, 5.113, 13.25], [-2.851, 5.135, 13.255], [-0.802, 9.957, 13.685], [-0.823, 3.107, 13.664], [-0.798, 7.145, 13.684], [5.563, 7.116, 13.689], [-4.629, 16.846, 16.073], [-5.174, 19.702, 16.148], [-1.481, 13.429, 16.218], [-1.986, 16.271, 16.165], [-2.532, 19.117, 16.15], [-3.048, 21.98, 16.124], [0.696, 15.736, 16.192], [0.143, 18.579, 16.191], [-6.761, 14.578, 16.263], [-7.28, 17.441, 16.239], [-3.573, 11.178, 16.092], [-4.116, 14.032, 16.041], [-5.18, 15.282, 18.586], [-5.709, 18.118, 18.589], [-2.01, 11.828, 18.599], [-2.542, 14.684, 18.588], [-3.069, 17.535, 18.579], [-3.596, 20.403, 18.579], [0.118, 14.123, 18.6], [-0.417, 16.957, 18.604], [-0.956, 19.787, 18.611], [-7.85, 15.806, 18.609], [2.248, 16.438, 18.588], [-4.647, 12.449, 18.566], [-5.737, 13.627, 20.998], [-6.267, 16.476, 20.998], [-2.555, 10.208, 20.998], [-3.085, 13.057, 20.998], [-3.615, 15.906, 20.998], [-4.146, 18.756, 20.998], [-0.433, 12.487, 20.998], [-0.964, 15.337, 20.998], [-1.494, 18.186, 20.998], [-2.024, 21.035, 20.998], [1.688, 14.767, 20.998], [1.158, 17.616, 20.998], [-4.676, 17.046, 23.365], [-5.206, 19.896, 23.365], [-1.494, 13.627, 23.365], [-2.024, 16.476, 23.365], [-2.555, 19.326, 23.365], [-3.085, 22.175, 23.365], [0.628, 15.906, 23.365], [0.097, 18.756, 23.365], [-6.798, 14.767, 23.365], [-7.328, 17.616, 23.365], [-3.615, 11.348, 23.365], [-4.146, 14.197, 23.365]]}, "structure_relaxed_by_DFT": {"cell_angstrom": [[6.364, 6.838, 0.0], [-6.364, 6.838, 0.0], [0.0, 0.0, 28.865]], "elements": ["F", "F", "F", "F", "F", "F", "Y", "Y", "Y", "Y", "F", "F", "F", "F", "F", "F", "F", "F", "F", "F", "F", "F", "Y", "Y", "Y", "Y", "F", "F", "F", "F", "F", "F", "F", "F", "F", "F", "F", "F", "Y", "Y", "Y", "Y", "F", "F", "F", "F", "F", "F", "F", "F", "F", "F", "F", "F", "Y", "Y", "Y", "Y", "F", "F", "F", "F", "F", "F", "Au", "Au", "Au", "Au", "Au", "Au", "Au", "Au", "Au", "Au", "Au", "Au", "Au", "Au", "Au", "Au", "Au", "Au", "Au", "Au", "Au", "Au", "Au", "Au", "Au", "Au", "Au", "Au", "Au", "Au", "Au", "Au", "Au", "Au", "Au", "Au", "Au", "Au", "Au", "Au", "Au", "Au", "Au", "Au", "Au", "Au", "Au", "Au"], "positions_angstrom": [[2.521, 3.184, 5.501], [2.521, 10.023, 5.501], [-3.842, 7.071, 5.5], [2.522, 7.071, 5.5], [0.271, 5.128, 6.167], [0.271, 11.967, 6.167], [-2.383, 8.547, 6.3], [3.981, 8.547, 6.3], [2.376, 5.128, 6.665], [-3.988, 5.128, 6.665], [-0.283, 8.548, 6.825], [-0.283, 1.709, 6.825], [-2.026, 10.697, 6.897], [-2.026, 3.858, 6.897], [4.338, 6.398, 6.897], [-2.026, 6.398, 6.897], [1.156, 3.779, 8.04], [1.156, 10.618, 8.04], [1.156, 6.478, 8.039], [-5.208, 6.478, 8.039], [-3.347, 8.548, 8.199], [3.018, 8.548, 8.199], [-0.738, 11.967, 8.245], [-0.738, 5.129, 8.245], [0.832, 1.71, 8.853], [0.832, 8.548, 8.853], [3.321, 5.129, 8.955], [-3.043, 5.129, 8.955], [-1.056, 9.826, 9.094], [-1.056, 2.987, 9.094], [-1.056, 7.271, 9.094], [5.308, 7.271, 9.094], [2.14, 2.991, 10.264], [2.143, 9.833, 10.261], [-4.221, 7.264, 10.263], [2.14, 7.266, 10.263], [0.238, 5.129, 10.412], [0.24, 11.968, 10.409], [-2.36, 8.547, 10.526], [4.003, 8.55, 10.52], [2.462, 5.127, 11.108], [-3.896, 5.131, 11.107], [-0.136, 8.553, 11.145], [-0.143, 1.705, 11.138], [-2.018, 10.647, 11.261], [-2.022, 3.818, 11.268], [4.342, 6.445, 11.265], [-2.017, 6.447, 11.272], [1.197, 3.863, 12.525], [1.206, 10.704, 12.517], [1.206, 6.394, 12.524], [-5.162, 6.393, 12.521], [-3.422, 8.55, 12.52], [2.956, 8.547, 12.514], [-0.77, 11.965, 12.604], [-0.768, 5.129, 12.627], [0.843, 1.708, 13.078], [0.865, 8.551, 13.08], [3.503, 5.113, 13.215], [-2.853, 5.14, 13.236], [-0.796, 9.972, 13.657], [-0.822, 3.111, 13.634], [-0.794, 7.153, 13.647], [5.558, 7.11, 13.659], [-4.566, 16.754, 16.071], [-5.106, 19.616, 16.121], [-1.405, 13.372, 16.165], [-1.907, 16.215, 16.121], [-2.461, 19.053, 16.099], [-2.986, 21.914, 16.087], [0.769, 15.658, 16.174], [0.21, 18.512, 16.142], [-6.692, 14.516, 16.199], [-7.211, 17.386, 16.176], [-3.513, 11.104, 16.066], [-4.053, 13.955, 16.045], [-5.172, 15.254, 18.507], [-5.699, 18.094, 18.497], [-2.003, 11.804, 18.486], [-2.53, 14.668, 18.482], [-3.057, 17.519, 18.479], [-3.588, 20.38, 18.482], [0.126, 14.098, 18.51], [-0.407, 16.934, 18.502], [-0.949, 19.764, 18.497], [-7.839, 15.781, 18.493], [2.261, 16.415, 18.505], [-4.64, 12.419, 18.48], [-5.777, 13.67, 20.828], [-6.308, 16.519, 20.828], [-2.595, 10.25, 20.828], [-3.126, 13.1, 20.828], [-3.656, 15.949, 20.828], [-4.186, 18.798, 20.828], [-0.474, 12.53, 20.828], [-1.004, 15.379, 20.828], [-1.534, 18.229, 20.828], [-2.065, 21.078, 20.828], [1.648, 14.809, 20.828], [1.118, 17.659, 20.828], [-4.716, 17.089, 23.195], [-5.247, 19.938, 23.195], [-1.534, 13.67, 23.195], [-2.065, 16.519, 23.195], [-2.595, 19.368, 23.195], [-3.125, 22.218, 23.195], [0.587, 15.949, 23.195], [0.057, 18.798, 23.195], [-6.838, 14.809, 23.195], [-7.368, 17.659, 23.195], [-3.656, 11.39, 23.195], [-4.186, 14.24, 23.195]]}, "run_times": ["search of a film's placings with PET-MAD (112 atoms): 58 s on 16 vCPUs (AMD EPYC).", "r²SCAN+rVV10 relaxation of a slab, 5 runs (48 to 112 atoms): 54 to 228 s each on 16 vCPUs (AMD EPYC, Intel Xeon).", "r²SCAN+rVV10 levels of a slab (112 atoms): 82 s on 16 vCPUs (AMD EPYC)."]}